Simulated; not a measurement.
{"formula": "NH4VBP2O8(OH)", "space_group": "P2_1/c", "property": "magnetic ordering temperature, exchange couplings and magnons", "method": {"name": "r²SCAN+U (U = 1 eV on V) fit to collinear orders' energies, with a classical Monte Carlo", "program": "The DFT code and UppASD 6.0.2", "known_error": "On oxides and fluorides with a U it was mostly too low, and came within a quarter of the measured ordering temperature for 7 of 9 in our first test but only 1 of 11 in a second, where it gave 0.1 to 2 times the measured one, and it was far too high for a ferromagnetic iodide."}, "notes": ["These values belong to the calculated collinear order, which may well not be the real one, and another order would have others.", "The couplings are from the energies of collinear orders, with the relaxed crystal held. 15 runs were made, in cells of up to 152 atoms. The k-meshes have 8 to 18 points.", "The model leaves out anisotropy, which can hold a collinear order against a small gain.", "The Curie–Weiss temperature is much rougher than an ordering temperature, and can have the wrong sign where couplings compete.", "A coupling's neighbours are the number of such pairs that an atom of its first site has, on average.", "With the same couplings, quantum spins S would have mean-field and Curie–Weiss temperatures (S + 1)/S times as large as these classical ones.", "With a U the couplings and magnons may still be too strong. Classical spins order too low, which can hide that in the temperature.", "The remaining notes are on the crystal's structure and ground state.", "In our tests on oxides, the gap in r²SCAN with a U missed measured ones by 0.5 eV on average, and was about as often too wide as too narrow.", "r²SCAN+U can choose the wrong magnetic order, or give one to a crystal that really has none."], "caution": "Some of these results are doubtful; see the notes after them.", "structure": {"cell": {"a": 9.457, "b": 8.256, "c": 9.772, "beta": 103.71}, "sites": [["N", "4e", 0.1704, 0.0929, 0.0665], ["H", "4e", 0.1024, 0.1858, 0.0232], ["H", "4e", 0.1361, 0.0459, 0.1516], ["H", "4e", 0.1699, 0.0038, -0.0073], ["H", "4e", 0.2733, 0.1363, 0.1049], ["H", "4e", 0.3922, 0.09, 0.4999], ["V", "4e", 0.2126, 0.6527, 0.9333], ["B", "4e", 0.3317, 0.065, 0.6902], ["P", "4e", 0.0768, 0.5614, 0.2043], ["P", "4e", 0.4219, 0.7446, 0.7204], ["O", "4e", 0.0735, 0.5114, 0.8039], ["O", "4e", 0.084, 0.6672, 0.0786], ["O", "4e", 0.1164, 0.6515, 0.3462], ["O", "4e", 0.1865, 0.0833, 0.7155], ["O", "4e", 0.3113, 0.05, 0.5345], ["O", "4e", 0.3475, 0.6297, 0.801], ["O", "4e", 0.3706, 0.7263, 0.5614], ["O", "4e", 0.4081, 0.5758, 0.2639], ["O", "4e", 0.4098, 0.2146, 0.7369]], "relaxed_in": "r²SCAN+U (U = 1 eV on V)", "starting_structure": "a measured one from the Crystallography Open Database"}, "values": {"neel_temperature_K": null, "mean_field_temperature_K": null, "curie_weiss_temperature_K": -4.8, "model_keeps_the_order": false, "magnon_bandwidth_meV": null, "mean_spins_with_what_they_induce_μB": {"V": 2.0}, "chief_couplings": [{"pair": "V–V", "distance_Å": 5.14, "neighbours": 2, "spins": "opposed", "J_meV": -0.37}, {"pair": "V–V", "distance_Å": 5.17, "neighbours": 1, "spins": "parallel", "J_meV": -0.24}, {"pair": "V–V", "distance_Å": 5.85, "neighbours": 1, "spins": "parallel", "J_meV": 0.01}, {"pair": "V–V", "distance_Å": 6.26, "neighbours": 2, "spins": "opposed", "J_meV": -0.14}]}, "ground_state": {"method": "r²SCAN+U", "program": "dft", "energy_above_hull_meV_per_atom": 0, "magnetic_order": "antiferromagnetic", "kind_of_order_is_decided_in_this_method": false}, "notes_on_the_results": {"notes": ["They are fitted to E = −Σ J e·e over pairs of unit vectors, so a positive J favours parallel spins. There are 7 couplings, out to 8.3 Å, which take in those of longer bonds. Of the couplings, 3 are too small to tell from none, and taken as none. The fit has no separate term for one bond within that reach, at 8.26 Å, so its coupling is either missing or taken in by others. The fit misses the energies by 0.00 meV per spin, where those energies span 1.0 meV per spin.", "All of one atom's couplings add up to: V +0.79 meV. In such a sum each counts as positive where it favours this order. In the model, parallel spins lie 1.0 meV per spin above this order, with the structure held.", "Cooled in UppASD, the model ends in a spiral or canted state, under 0.01 meV per spin below this order. That gain is 1.2% of the cooled state's energy. In that state the V–V pairs at 5.17 Å that are parallel in this order have a mean cosine of +0.50, and the V–V pairs at 6.26 Å that are opposed in this order have a mean cosine of −0.69.", "In a classical Monte Carlo (UppASD) the cooled state orders at 0.54 K, against 3.1 K in mean field. Since that state isn't the collinear order that was calculated, neither of its temperatures is given as a value.", "The remaining notes are on the crystal's structure and ground state.", "The magnetic order is undecided, since the lowest states are too close to rank with confidence.", "The gap depends on the order: in r²SCAN+U and on the same k-points, another state, with a net moment of 1.0 μB per formula unit, has a gap that is 0.10 eV narrower."]}, "run_times": {"this_property": ["r²SCAN+U single point, 15 runs (spin-polarised): from 23 s (76 atoms, 18 k-points) to 53 s (152 atoms, 8 k-points) on 16 vCPUs (AMD EPYC), summing to 9.6 min.", "UppASD, classical Heisenberg Monte Carlo temperature scan with the model's ground state (4 spins and 12 couplings per cell, supercells of some thousands of spins): 55 s on 16 vCPUs (AMD EPYC).", "Together these used 2.8 vCPU-hours."]}}